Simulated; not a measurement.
{"formula": "Mg3HgTe4", "space_group": "P-43m", "property": "point defect", "of": {"defect": "Al on Mg's site"}, "method": {"name": "HSE06 supercell at one k-point, with the atoms held where r²SCAN+rVV10 left them after a search in PBEsol, and corrected for its size", "program": "VASP 6.6.1, with our DFT code for the band gap and the permittivities, and pydefect 0.10.1 for the correction", "known_error": "Twenty donors' levels were 0.13 eV from measured ones on average, but the eight deeper than 0.1 eV were 0.3 off and the worst 1.2."}, "notes": ["Charges from +1 to −1 were calculated, in a supercell of 48 atoms whose images lie 11.2 Å apart. There, at one mean-value k-point, away from Γ, VASP relaxed eight defect structures with PBEsol, and then, with r²SCAN+rVV10, the best at each charge that the defect held. A relaxation stops, often at its first step in the second functional, once it is predicted to gain under 4 meV more in the first or 8 meV in the second, and that gain is counted. One that runs out of steps may have up to 50 meV left. The size correction (after Kumagai and Oba) uses a static permittivity of 10.0.", "Only the nearest neighbours are listed, so longer bonds may be left out.", "A shallow level's depth isn't the hybrid's own, since the model takes its mass and permittivity from the study in r²SCAN.", "The remaining notes are on the crystal's structure and ground state.", "The gap in r²SCAN+rVV10 is typically 20 to 30% too narrow, by our tests.", "With spin–orbit coupling a gap in r²SCAN+rVV10 is usually too narrow, so it needn't be nearer the real one than the gap without."], "caution": "Some of these results are doubtful; see the notes after them.", "values": {"host_band_gap_eV": 1.99, "stable_charges": [1, 0], "transition_levels": [{"charges": "+1/0", "above_valence_band_eV": 1.96, "below_conduction_band_eV": 0.03, "kind": "shallow donor"}]}, "structure": {"cell": {"a": 6.459}, "sites": [["Mg", "3c", 0, 0.5, 0.5], ["Hg", "1a", 0, 0, 0], ["Te", "4e", 0.2538, 0.2538, 0.2538]], "relaxed_in": "r²SCAN+rVV10", "starting_structure": "a calculated one, made by putting other elements into a structure from the Materials Project or the Crystallography Open Database and relaxing it with the learned potential PET-OMat"}, "ground_state": {"method": "r²SCAN+rVV10", "program": "our DFT code", "energy_above_hull_meV_per_atom": 10, "magnetic_order": "none"}, "notes_on_the_results": {"notes": ["VASP then ran HSE06 on four of the defect's structures and on the perfect cell, with the atoms held. Those are the states that were stable in r²SCAN or might become so, and the hybrid hasn't tested any other charge. The valence-band top is the perfect cell's highest level, moved by r²SCAN's step from its k-point to the true top, and the gap of 2.0 eV is HSE06's by our DFT code. These values leave out spin–orbit coupling, which narrows the ground state's gap by 0.24 eV.", "As the Fermi level rises through the gap, the defect's charge goes from +1 to 0. (+1/0) is shallow: no deeper state of its electron was found, and a hydrogen-like model with a calculated band mass of 0.18 free-electron masses binds it by roughly 0.025 eV. No negative state was found to be stable in the gap (though the crossing (+1/−1) lies only 0.22 eV inside the conduction band).", "Counting from the valence-band top, the study from r²SCAN+rVV10's energies, in the same gap, has (+1/0) shallow, about 0.025 eV from the conduction-band bottom by a hydrogen-like model.", "At a charge of +1, it has 4 Te at 2.65 Å, where Mg had 4 Te at 2.78 Å.", "At a charge of −1 the extra electrons spread widely from each of the search's usual starting structures that settled in PBEsol, whose conduction band lies too low. So two distorted starting structures were relaxed again at a k-point where that band lies 0.23 eV higher. The lowest structure that kept those electrons localised was relaxed in r²SCAN+rVV10 at the usual k-point, and kept them there too.", "These further numbers aren't settled. Another state at a charge of 0 isn't counted, since some of the charge is in a band. If it is counted, then by HSE06's own states, at +1, 0 and −1, (+1/0) lies 0.40 eV inside the conduction band. The energy of so spread an electron depends on the cell. At its one k-point, the perfect crystal's lowest empty level lies 0.73 eV above the conduction-band bottom, and the electron gains up to 0.08 eV by exchange with itself."]}, "run_times": {"this_property": ["Our DFT code, r²SCAN single point, 2 runs (8 atoms): 6 s (128 k-points) and 9 s (32 k-points) on 4 vCPUs (AMD EPYC).", "Our DFT code, r²SCAN single point with band energies, 3 runs (8 atoms): from 5 s (32 k-points, bands at 4 k-points) to 6 s (5×5×5 k-mesh, bands at 4 k-points) on 4 vCPUs, summing to 17 s.", "Our DFT code, HSE06 single point (8 atoms, 32 k-points): 12 s on 16 vCPUs (AMD EPYC).", "Our DFT code, r²SCAN DFPT Γ-point phonons, permittivity and Born charges with their ground state (8 atoms, 54 k-points, further k-points of its own for the field's response): 3.1 min on 4 vCPUs (Intel Xeon Platinum 8488C).", "pydefect, finite-size charge corrections, 11 runs: 2 to 3 s each on 4 vCPUs (AMD EPYC), summing to 27 s.", "Its runs, timed or not, include those on the perfect crystal, and the semilocal search for the defect's structures."]}}